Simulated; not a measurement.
{"formula": "Ca8InAl2", "space_group": "Immm", "property": "magnetic moments under pressure", "method": {"name": "r²SCAN, from cells of slightly less and more volume with the shape and atoms relaxed, at 0 K", "program": "dft", "known_error": "In our tests of r²SCAN on three strongly magnetic metals, the net moment's fall with pressure was within 12% of the measured one in two of them, but three times too small in YFe₂, and in 29 crystals whose d ln m/d ln V was 1 or more, another meta-GGA found no magnetic order in half, and typically differed by a factor of two in the rest."}, "caution": "Some of these results are doubtful; see the notes after them.", "structure": {"cell": {"a": 5.387, "b": 8.016, "c": 16.301}, "sites": [["Ca", "4g", 0, 0.2862, 0], ["Ca", "4i", 0, 0, 0.1652], ["Ca", "8l", 0, 0.2255, 0.3462], ["In", "2b", 0, 0.5, 0.5], ["Al", "4j", 0.5, 0, 0.314]], "relaxed_in": "r²SCAN", "starting_structure": "a calculated one from the Alexandria database"}, "values": {"log_moment_slope_with_log_volume": null, "hydrostatic_bulk_modulus_GPa": 27.7}, "ground_state": {"method": "r²SCAN", "program": "dft", "energy_above_hull_meV_per_atom": 49, "magnetic_order": "ferromagnetic", "kind_of_order_is_decided_in_this_method": false}, "notes_on_the_results": {"notes": ["With 2% less and more volume (steps of 0.02 in ln V), and the shape and atoms relaxed, in the same magnetic order, the pressure changes by +0.57 and −0.53 GPa, which is a bulk modulus of 27.7 GPa. Each 1% of volume changes a by 0.37%, b by 0.20% and c by 0.43%.", "The moments are too weak for a slope, at 0.049 μB per atom. From the squeezed cell to the stretched one, the integral of the spin density's size is 0.053, 0.049 and 0.047 μB per atom.", "Its elastic constants didn't settle whether the structure is mechanically stable, and these results are for it with its symmetry kept.", "The remaining notes are on the crystal's structure and ground state.", "The magnetic order is undecided, since the lowest states are too close to rank with confidence. DFT often gives a metal weak moments that the real one lacks, so this one's may not be real."]}, "run_times": {"this_property": ["r²SCAN relaxation in a fixed cell, 8 runs (11 atoms, 243 k-points, spin-polarised): from 35 s to 94 s (both of those: 4 steps) on 16 vCPUs, summing to 8.9 min."]}}